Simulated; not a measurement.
{"formula": "PdIBr", "space_group": "P2_1/c", "property": "electric field gradients and quadrupole couplings", "method": {"name": "r²SCAN+rVV10", "program": "dft", "known_error": "In our tests on 74 crystals, 83 quadrupole couplings of various elements lay typically 10% from the measured ones, and within 25% four times in five, though small ones can be far off."}, "notes": ["The gradients are for atoms at rest. Vzz is the tensor's principal value of largest size. A coupling is the size of eQVzz/h, for the isotope's tabulated quadrupole moment Q (Stone, IAEA, INDC(NDS)-0833, 2021).", "Spin–orbit coupling is left out, which can move the gradients at and beside I. In our tests it moved some heavy elements' by next to nothing, and Bi's in Bi₂Se₃ by over half."], "caution": "The crystal's structure or ground state is in some doubt; see the notes after the results.", "values": {"sites": {"Pd": {"Vzz_1e21_V_per_m2": null}, "I": {"Vzz_1e21_V_per_m2": -66.3, "asymmetry": 0.45, "isotope": "127I", "quadrupole_coupling_size_MHz": 1104, "highest_NQR_line_MHz": 319}, "Br": {"Vzz_1e21_V_per_m2": -36.0, "asymmetry": 0.25, "Vzz_axis": "at 89° to its shortest bond (to Pd)", "isotope": "79Br", "quadrupole_coupling_size_MHz": 269, "highest_NQR_line_MHz": 136}}}, "structure": {"cell": {"a": 6.46, "b": 8.271, "c": 6.687, "beta": 104.82}, "sites": [["Pd", "4e", 0.2349, 0.1221, -0.0007], ["I", "4e", 0.4673, 0.1593, 0.7366], ["Br", "4e", 0.0109, 0.5872, 0.2715]], "relaxed_in": "r²SCAN+rVV10", "starting_structure": "a calculated one from the Open Quantum Materials Database"}, "ground_state": {"method": "r²SCAN+rVV10", "program": "dft", "energy_above_hull_meV_per_atom": 0, "magnetic_order": "none"}, "notes_on_the_results": {"notes": ["In 10²¹ V/m², Vzz comes out as −12.6 (asymmetry 0.07) at Pd. That isn't given as a value, since it's what is left of large parts that cancel, on which our codes have disagreed.", "By Löwdin's projections, Br's p orbital along the axis of Vzz holds 1.97 electrons, and the two across it 1.66 each on average. These counts move charge from anions to cations, so they compare only between sites with like neighbours, and to about 0.03 electron. In our tests such counts followed large changes of a gradient, but not always those of about 10%.", "The remaining notes are on the crystal's structure and ground state.", "In our tests on compounds of Rh, Ir, Pd, Pt or Au with oxygen or a halogen, so narrow a gap in r²SCAN+rVV10 was typically 45 to 65% narrower than HSE06's, which may itself be too wide."]}, "run_times": {"this_property": ["r²SCAN+rVV10 single point with electric field gradients (12 atoms, 120 k-points): 14 s on 16 vCPUs (Intel Xeon).", "r²SCAN+rVV10 single point (12 atoms, 120 k-points): 23 s on 16 vCPUs (Intel Xeon).", "Together these used 9.9 vCPU-minutes."]}}